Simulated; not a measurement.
{"formula": "Sr3GeAs4", "space_group": "Pnma", "property": "Bader charges", "method": {"name": "r²SCAN+rVV10, with Bader's analysis of the density", "program": "our DFT code", "known_error": "In our tests on over 100 crystals, our DFT code's and VASP's mean charges of an element differed by 0.01 e in the median, and by about 0.3 e at most, in perchlorates, where our DFT code's match a calculation with all the electrons."}, "notes": ["Sites are numbered by element in the order of the structure's list, and are given only where an element's atoms differ by 0.05 e or more.", "A Bader charge is not an oxidation state: in a salt it's usually smaller, and in an alloy it also counts how the atoms share the space.", "Our own script averages the atoms' charges, and gives any maximum of the density on a bond between two like atoms of a non-metal or metalloid to those atoms."], "caution": "The crystal's structure or ground state is in some doubt; see the notes after the results.", "values": {"mean_charges_e": {"Sr": 1.42, "Ge": 0.35, "As": -1.16}, "charges_of_unlike_sites_e": {"As1": -1.42, "As2": -1.35, "As3": -0.93}, "mean_basin_volumes_Å3": {"Sr": 20.5, "Ge": 18.5, "As": 34.4}}, "structure": {"cell": {"a": 8.367, "b": 10.626, "c": 9.781}, "sites": [["Sr", "4c", 0.1572, 0.25, 0.0889], ["Sr", "8d", 0.0402, 0.5516, 0.3124], ["Ge", "4c", 0.2675, 0.25, 0.5481], ["As", "4c", 0.0343, 0.25, 0.4007], ["As", "4c", 0.1989, 0.25, 0.7827], ["As", "8d", 0.1348, 0.5418, 0.9633]], "relaxed_in": "r²SCAN+rVV10", "starting_structure": "a calculated one from the Alexandria database"}, "ground_state": {"method": "r²SCAN+rVV10", "program": "our DFT code", "energy_above_hull_meV_per_atom": 66, "magnetic_order": "none"}, "notes_on_the_results": {"notes": ["The remaining notes are on the crystal's structure and ground state.", "At its size, the gap in r²SCAN+rVV10 is typically 20 to 40% too narrow, by our tests, and can be under half the real one."]}, "run_times": {"this_property": ["Our DFT code, r²SCAN+rVV10 single point with Bader charges (32 atoms, 54 k-points): 67 s on 16 vCPUs (Intel Xeon)."]}}